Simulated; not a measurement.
{"formula": "CaMg4In5", "space_group": "P4/mmm", "property": "optical response and colour of a metal", "method": {"name": "r²SCAN", "program": "dft", "known_error": "In our tests on 21 metals, its reflectance near 633 nm missed the measured one by 4 percentage points in the median, but by 19 to 28 in copper, TiN and AuAl₂, and in an earlier test by 38 in VN."}, "notes": ["The spectrum is that of independent particles, without local fields or spin–orbit coupling. The free electrons' damping isn't calculated, but taken as 0.1 eV. The transitions between bands are smeared by 0.1 eV, and their lifetimes, which would smooth peaks and dips, are left out.", "A reflectance is a flat surface's at normal incidence, and the colour is that of its mirror reflection in daylight. They and ε are means over polarisations. The film is free-standing and has that mean ε, and the sunlight is AM1.5G. The sphere is far smaller than the wavelength, and a value for a range is a mean over photon energy. The dip is the lowest clear local minimum from 390 to 750 nm, and its place is only rough.", "The lowest plasmon is taken as the first energy at which ε₁ rises through zero with an ε₂ under 2, or under 5 if that zero is sharp. The strongest peak of energy loss can lie far higher. Over 8 eV ε₁ often grazes zero, so the plasmon can be many eV wide, and another zero could have counted. Its energy hasn't been tested against measurement."], "structure": {"cell": {"a": 3.758, "c": 16.945}, "sites": [["Ca", "1a", 0, 0, 0], ["Mg", "2g", 0, 0, 0.214], ["Mg", "2g", 0, 0, 0.4044], ["In", "1d", 0.5, 0.5, 0.5], ["In", "2h", 0.5, 0.5, 0.1208], ["In", "2h", 0.5, 0.5, 0.3087]], "relaxed_in": "r²SCAN", "starting_structure": "a calculated one from the Alexandria database"}, "values": {"unscreened_plasma_energy_of_free_electrons_eV": 7.41, "least_unscreened_plasma_energy_over_polarisations_eV": 5.19, "polarisation_of_plasmon_and_onset": "across c", "lowest_plasmon_eV": 11.42, "interband_onset_eV": null, "reflectance_percent": {"450 nm": 71, "550 nm": 74, "633 nm": 74, "650 nm": 75}, "permittivity_at_633_nm": {"ε1": -17, "ε2": 16}, "dip_in_reflectance": {"wavelength_nm": 450, "reflectance_percent": 71}, "interband_ε2": {"0.5 eV": 102, "0.75 eV": 74, "1 eV": 41, "1.25 eV": 23, "1.5 eV": 14, "2 eV": 16, "3 eV": 12, "5 eV": 1.4}, "plasmonic_quality_−ε1/ε2_at_633_nm": 1.0, "colour_CIELAB": {"L*": 89, "a*": 1, "b*": 1, "C*": 2}, "sunlight_absorbed_by_an_opaque_piece_percent": 18, "daylight_through_a_10_nm_film_percent": 22, "width_of_hyperbolic_range_eV": 0.0, "absorption_of_a_small_sphere_in_water_um2_per_um3": {"400 to 700 nm": 11, "700 to 1350 nm": 1.5}, "mean_interband_ε2_from_800_to_2500_nm": 47}, "ground_state": {"method": "r²SCAN", "program": "dft", "energy_above_hull_meV_per_atom": 59, "magnetic_order": "none"}, "notes_on_the_results": {"notes": ["The free electrons' plasma energy is 7.41 eV (8.3 across c and 5.2 along c). The plasmon is given for light polarised across c, where the crystal conducts best. With the transitions between bands, the lowest plasmon lies at 11.42 eV, where that polarisation's ε₁ rises through zero and ε₂, with the free electrons' part, is 0.13.", "Up to 8 eV, the mean ε₂ of the transitions between bands has a local peak of 16 at 2.0 eV. For light polarised across c, the ε₂ of the transitions between bands is already over 1 at 0.3 eV, the lowest energy that is looked at, so no onset is given. A clear window, in which it stays under 1 just above the plasmon, is looked for only where the plasmon lies under 5 eV.", "At 633 nm, depending on the polarisation, it reflects 73% across c and 77% along c, a contrast of 4 points.", "The absorption of a small sphere of it in water has no strong, clear peak between 0.5 and 5 eV, but rises to 161 μm² per μm³ by 5 eV. The sphere's plasmon needs ε₁ near −3.5 and a small ε₂."]}, "run_times": {"this_property": ["r²SCAN single point with independent-particle optics (10 atoms, 256 k-points, 128-point k-mesh for the optics, 135 bands, k·p interpolation between the k-points): 1.8 min on 4 vCPUs (AMD EPYC)."]}}